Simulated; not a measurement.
{"material": "LaZn2Al2", "space_group": "I4/mmm (139)", "method": "Plane-wave PAW DFT in our DFT code, on a perfect, fully ordered crystal, which may really be disordered, or stable only at another pressure or temperature. The main method, r²SCAN, relaxed it at 0 K within its space group, and searched its primitive cell for a lower electronic or magnetic state. Its Fermi surface is in r²SCAN, PBEsol, LAK (the meta-GGA of Lebeda, Aschebrock and Kümmel), HSE06 and r²SCAN with spin–orbit coupling, all from that structure and any moments, with no further search. Spin–orbit coupling is left out unless it's named. The interpolated bands were cut into sheets at a row of energies, for a thermal mean at 295 K, and Chambers's formula was summed over the electrons' semiclassical orbits on them, without magnetic breakdown. Except in any section on phonons, the scattering isn't calculated. Every state is assumed to have either the same mean free path λ or the same relaxation time, whose size then cancels from the weak-field Hall coefficient.", "definitions": "The Hall tensor R is that of E = (R B) × J, and is negative for electrons. Its mean is a third of its trace. The Hall density is 1/|eR|, from that mean, and counts the carriers only for a single round pocket. ρλ is the resistivity times an equal path, and its mean is that of the mean conductivity. The Hall mobility is the size of the mean R over the mean resistivity, so in an anisotropic metal it mixes directions. It's left out where the anisotropy is extreme, or puts it above the mobility for every choice of axes. The ballistic conductance is per area of the named plane. x lies along a, y in the plane of a and b, and z at right angles to both.", "tests": "Our tests, as shares of a Hall tensor's largest component (or of 0.5e-10 m³/C, if that is more), for assumed scattering: in the main method, finer meshes and sheets moved about 4,000 metals' tensors at 0 K by a median 0.3%, about one in 100 by over 10%, and the worst by 56%. Our own sum over the triangles stands in for the orbits where the usual sheets failed, where ρλ differs over tenfold between directions, or where the tensors at 0 and 295 K lie very far apart. In PBEsol, VASP with BoltzTraP2 repeated 131 cells of up to 8 atoms within a median 2.5% for equal paths and 5% for equal times, though a tenth were over about 20% off, and the worst 73%. The finer settings moved the mean transverse magnetoresistance at 100 T nm by a median 0.3% of itself and up to 20%, where it's over 0.001%. HSE06's k-mesh is twice as coarse as the others', and neither it nor the phonons' meshes were tested.", "lab_check": "Our Hall coefficients missed their lab check, which was fixed beforehand for equal paths. In 15 nonmagnetic compounds at room temperature, two of them silicides and none an aluminide, the main method's differed from the measured ones by a median 59%, with one sign wrong, and 5 of 14 elements' signs were wrong too. For equal times the compounds' differed by 57%, with no sign wrong. With the phonons' own scattering they differed by 39%, with no sign wrong, in the 14 that gave a value. Most of the measurements are of films or were read off figures, and three doubtful ones were left out. Other studies of three of our worst misses, which we looked for only afterwards, differ from those used by up to tenfold and lie nearer to ours, so these figures may overstate our errors up to twofold.", "doubts": ["Some of these results are doubtful; see the notes after them."], "with_the_phonons'_scattering": "Its phonons weren't calculated, so its stability is unchecked too.", "Hall_coefficient_at_295_K_for_assumed_scattering_1e-10_m3_C": {"r²SCAN": {"equal_mean_free_paths": {"field along a": 7.38, "field along c": 1.52, "mean": 5.42}, "equal_relaxation_times": {"field along a": 4.78, "field along c": -0.075, "mean": 3.16}}, "PBEsol": {"equal_mean_free_paths": {"field along a": 8.13, "field along c": 1.92, "mean": 6.06}, "equal_relaxation_times": {"field along a": 4.58, "field along c": -0.231, "mean": 2.98}}, "LAK": {"equal_mean_free_paths": {"field along a": 7.6, "field along c": 1.76, "mean": 5.66}, "equal_relaxation_times": {"field along a": 4.93, "field along c": -0.024, "mean": 3.28}}, "HSE06": {"equal_mean_free_paths": {"field along a": 8.05, "field along c": 2.18, "mean": 6.09}, "equal_relaxation_times": {"field along a": 4.77, "field along c": 0.041, "mean": 3.2}}, "r²SCAN with spin–orbit coupling": {"equal_mean_free_paths": {"field along a": 7.37, "field along c": 1.53, "mean": 5.43}, "equal_relaxation_times": {"field along a": 4.77, "field along c": -0.078, "mean": 3.15}}}, "its_mean_for_equal_paths": {"sign": "All 5 methods with a value have it positive, though they share that assumption.", "range_across_methods_1e-10_m3_C": 0.67, "as_percent_of_their_mean_size": 12.0}, "from_that_mean": {"r²SCAN": {"sign": "as of holes", "Hall_density_1e22_per_cm3": 1.15, "Hall_density_per_atom": 0.227, "Hall_mobility_for_each_nm_of_path_cm2_V_s": 3.15}, "PBEsol": {"sign": "as of holes", "Hall_density_1e22_per_cm3": 1.03, "Hall_density_per_atom": 0.203, "Hall_mobility_for_each_nm_of_path_cm2_V_s": 3.46}, "LAK": {"sign": "as of holes", "Hall_density_1e22_per_cm3": 1.1, "Hall_density_per_atom": 0.218, "Hall_mobility_for_each_nm_of_path_cm2_V_s": 3.28}, "HSE06": {"sign": "as of holes", "Hall_density_1e22_per_cm3": 1.02, "Hall_density_per_atom": 0.202, "Hall_mobility_for_each_nm_of_path_cm2_V_s": 3.48}, "r²SCAN with spin–orbit coupling": {"sign": "as of holes", "Hall_density_1e22_per_cm3": 1.15, "Hall_density_per_atom": 0.227, "Hall_mobility_for_each_nm_of_path_cm2_V_s": 3.15}}, "by_band_in_r²SCAN_for_equal_paths": {"about": "The bands near the Fermi level, upwards in energy, but for those with next to no part. Two that a screw axis sticks together on a face of the zone count as one.", "bands": [{"percent_of_the_conductivity": 4.4, "part_of_the_mean_Hall_coefficient_1e-10_m3_C": 1.48}, {"percent_of_the_conductivity": 40.5, "part_of_the_mean_Hall_coefficient_1e-10_m3_C": 4.32}, {"percent_of_the_conductivity": 55.1, "part_of_the_mean_Hall_coefficient_1e-10_m3_C": -0.369}]}, "magnetoresistance": {"about": "The rise of the resistivity in a field, in % and to no finer than 0.001, for equal paths. It depends only on the field times the path. A mean is over fields and currents along x, y and z. These values have no lab check.", "transverse_mean": {"r²SCAN": {"100 T nm": 1.6, "1000 T nm": 41.0}, "PBEsol": {"100 T nm": 1.7, "1000 T nm": 44.0}, "LAK": {"100 T nm": 1.5, "1000 T nm": 41.0}, "HSE06": {"100 T nm": 1.5, "1000 T nm": 42.0}, "r²SCAN with spin–orbit coupling": {"100 T nm": 1.6, "1000 T nm": 41.0}}, "longitudinal_mean": {"r²SCAN": {"100 T nm": 0.97, "1000 T nm": 26.0}, "PBEsol": {"100 T nm": 1.0, "1000 T nm": 26.0}, "LAK": {"100 T nm": 0.98, "1000 T nm": 26.0}, "HSE06": {"100 T nm": 1.0, "1000 T nm": 27.0}, "r²SCAN with spin–orbit coupling": {"100 T nm": 0.95, "1000 T nm": 26.0}}, "in_r²SCAN_at_100_T_nm": {"field along x": {"current along x": 0.87, "current along y": 1.3, "current along z": 2.3}, "field along y": {"current along x": 1.3, "current along y": 0.87, "current along z": 2.3}, "field along z": {"current along x": 1.1, "current along y": 1.1, "current along z": 1.2}}}, "Fermi_surface": {"r²SCAN": {"rho_lambda_1e-16_ohm_m2": {"along a": 15.5, "along c": 22.0, "mean": 17.2}, "mean_speed_1e5_m_s": 8.13, "ballistic_conductance_1e15_S_m2": {"(001)": 0.357, "(100)": 0.477, "(110)": 0.445, "(101)": 0.47, "(111)": 0.442}}, "PBEsol": {"rho_lambda_1e-16_ohm_m2": {"along a": 15.6, "along c": 23.5, "mean": 17.5}, "mean_speed_1e5_m_s": 7.5, "ballistic_conductance_1e15_S_m2": {"(001)": 0.341, "(100)": 0.472, "(110)": 0.443, "(101)": 0.463, "(111)": 0.439}}, "LAK": {"rho_lambda_1e-16_ohm_m2": {"along a": 15.5, "along c": 22.2, "mean": 17.3}, "mean_speed_1e5_m_s": 8.37, "ballistic_conductance_1e15_S_m2": {"(001)": 0.354, "(100)": 0.477, "(110)": 0.443, "(101)": 0.47, "(111)": 0.44}}, "HSE06": {"rho_lambda_1e-16_ohm_m2": {"along a": 15.7, "along c": 22.6, "mean": 17.5}, "mean_speed_1e5_m_s": 9.17, "ballistic_conductance_1e15_S_m2": {"(001)": 0.35, "(100)": 0.471, "(110)": 0.438, "(101)": 0.463, "(111)": 0.435}}, "r²SCAN with spin–orbit coupling": {"rho_lambda_1e-16_ohm_m2": {"along a": 15.5, "along c": 22.0, "mean": 17.2}, "mean_speed_1e5_m_s": 8.13, "ballistic_conductance_1e15_S_m2": {"(001)": 0.357, "(100)": 0.477, "(110)": 0.445, "(101)": 0.47, "(111)": 0.442}}}, "at_0_K": {"Hall_coefficient_1e-10_m3_C": {"r²SCAN": {"equal_mean_free_paths": {"field along a": 7.19, "field along c": 1.57, "mean": 5.32}, "equal_relaxation_times": {"field along a": 4.75, "field along c": -0.074, "mean": 3.15}}}, "largest_change_of_a_component_with_finer_meshes_and_sheets_in_r²SCAN": {"equal_mean_free_paths": {"1e-10_m3_C": 0.01, "percent_of_the_largest_component": 0.1}, "equal_relaxation_times": {"1e-10_m3_C": 0.008, "percent_of_the_largest_component": 0.2}}}, "copper_calculated_likewise": {"Hall_coefficient_at_295_K_1e-10_m3_C": {"with_the_phonons'_scattering": {"r²SCAN": -0.399, "PBEsol": -0.389, "RPBE": -0.477}, "equal_mean_free_paths": {"r²SCAN": -0.357, "PBEsol": -0.358, "LAK": -0.35, "HSE06": -0.375}, "equal_relaxation_times": {"r²SCAN": -0.452, "PBEsol": -0.453, "LAK": -0.444, "HSE06": -0.472}}, "transverse_magnetoresistance_at_100_T_nm_percent": {"r²SCAN": 0.027, "PBEsol": 0.027, "LAK": 0.027, "HSE06": 0.028}}, "structure_in_r²SCAN": {"conventional_cell": {"lengths_A": [4.249, 4.249, 10.9456], "angles_deg": [90.0, 90.0, 90.0]}, "primitive_vectors_A": [[-2.1245, 2.1245, 5.4728], [2.1245, -2.1245, 5.4728], [2.1245, 2.1245, -5.4728]], "fractional_sites": [["La", 0.0, 0.0, 0.0], ["Zn", 0.3866, 0.3866, 0.0], ["Zn", 0.6134, 0.6134, 0.0], ["Al", 0.75, 0.25, 0.5], ["Al", 0.25, 0.75, 0.5]]}, "notes_on_the_results": {"doubts": ["For a field along at least one axis, the Hall coefficient's sign depends on the scattering."]}, "run_times": ["r²SCAN relaxation of the crystal, with a search for lower electronic states, in our DFT code (5 atoms): 1,367 s on 32 vCPUs (Intel Xeon).", "r²SCAN Fermi sheets at 295 K, with their orbits in a magnetic field, in our DFT code (5 atoms): 182 s on 16 vCPUs (Intel Xeon).", "r²SCAN Fermi sheets at 0 K, with their orbits in a magnetic field, in our DFT code, 2 runs (5 atoms): 34 to 69 s each on 16 vCPUs (Intel Xeon).", "PBEsol Fermi sheets at 295 K, with their orbits in a magnetic field, in our DFT code (5 atoms): 127 s on 16 vCPUs (Intel Xeon).", "LAK Fermi sheets at 295 K, with their orbits in a magnetic field, in our DFT code (5 atoms): 170 s on 16 vCPUs (Intel Xeon).", "HSE06 Fermi sheets at 295 K, with their orbits in a magnetic field, in our DFT code (5 atoms): 97 s on 16 vCPUs (AMD EPYC).", "r²SCAN with spin–orbit coupling Fermi sheets at 295 K, with their orbits in a magnetic field, in our DFT code (5 atoms): 241 s on 16 vCPUs (Intel Xeon)."]}